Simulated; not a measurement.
{"formula": "Sr3Zn4Si4", "space_group": "Immm", "property": "orbital make-up of the electronic states", "method": {"name": "r²SCAN, with Löwdin's projections of the states", "program": "our DFT code", "known_error": "In our tests on 61 crystals, our DFT code and VASP agreed within 0.05 eV on a centre and 1 point on a share nine times in ten, but another choice of orbitals often changes a share by 10 to 60% of itself, and typically moves a centre by 0.1 eV, or by 0.3 for an early metal's d and 0.7 for a metal's p."}, "notes": ["Our DFT code projects the states on free atoms' orbitals, made orthogonal by Löwdin's method, and our own script averages over energy, so counts and shares are approximate.", "A shell's centre is the mean energy of the middle 80% of its filled states, over all its element's atoms, and its marks are the means around their 10% and 90% points. Its count includes its share of the bonds, so a formally empty shell has one too.", "In our tests against measurement (in arXiv:1505.05245 and arXiv:2007.11150), r²SCAN put the d states of Zn and Cd 1.6 to 3.2 eV too high.", "Energies are from the Fermi level, and states are counted down to −17 eV. A shell may have gaps between its marks, so its centre is a mean and needn't be a level. Weight in a distant band can pull a mark far out, and the centre too.", "Densities of states are of both spins, and are converged to about 5%, except beside narrow peaks and in dips. Those at the Fermi level are averaged over about 0.1 eV, so beside a steep edge they take in its tail.", "The rest of the states lies in shells that aren't named, such as most elements' outer s, or in no orbital, as between the atoms. Most metals' empty p shells aren't projected on, so their neighbours' counts and shares take in part of that weight.", "The empty d shell of Sr is projected on for the shares, and not for the counts.", "The d shell of Sr is wide enough to take in part of the neighbours' states, so its weight at the Fermi level can be too high."], "structure": {"cell": {"a": 4.257, "b": 4.462, "c": 24.848}, "sites": [["Sr", "2a", 0, 0, 0], ["Sr", "4j", 0.5, 0, 0.1492], ["Zn", "4i", 0, 0, 0.251], ["Zn", "4j", 0.5, 0, 0.4046], ["Si", "4i", 0, 0, 0.4517], ["Si", "4j", 0.5, 0, 0.306]], "relaxed_in": "r²SCAN", "starting_structure": "a calculated one from the Open Quantum Materials Database"}, "values": {"filled_shells": {"Zn 3d": {"electrons_per_atom": 10.0, "centre_eV": -7.72, "lower_mark_eV": -8.0, "upper_mark_eV": -7.4}, "Si 3p": {"electrons_per_atom": 4.0, "centre_eV": -2.62, "lower_mark_eV": -6.0, "upper_mark_eV": -0.9}}, "states_at_the_fermi_level_per_eV_per_atom": 0.29, "mean_states_per_eV_per_atom_in_ranges_from_the_fermi_level": {"−1.5 to 0 eV": 0.35, "−0.3 to 0 eV": 0.22, "0 to 0.3 eV": 0.28, "0 to 1.5 eV": 0.27}, "shares_at_the_fermi_level_percent": {"Sr 4d": 44, "Si 3p": 33, "Zn 3d": 1, "the rest": 22}, "states_at_the_fermi_level_per_eV_per_atom_of_its_element": {"Sr 4d": 0.46, "Zn 3d": 0.01, "Si 3p": 0.26}}, "ground_state": {"method": "r²SCAN", "program": "our DFT code", "energy_above_hull_meV_per_atom": 9, "magnetic_order": "none"}, "notes_on_the_results": {"notes": ["Within 1.5 eV of the Fermi level the density of states, per eV and atom and averaged over about 0.1 eV, is highest (0.57) at the lower end of that range. Within 1.5 eV of the Fermi level it is lowest (0.19) at −0.25 eV."]}, "run_times": {"this_property": ["Our DFT code, r²SCAN single point with density of states, 2 runs (11 atoms, 9×9×9 k-mesh, 16×16×16 k-mesh for the density of states): 62 to 66 s each on 16 vCPUs (AMD EPYC).", "Of these, the runs added for the analysis of the shells (methods run: r²SCAN) used 17 vCPU-minutes.", "Of these, the runs added for the analysis of the Fermi level (methods run: r²SCAN) used 18 vCPU-minutes.", "A calculation may also rest on runs that weren't added for it."]}}